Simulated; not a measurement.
{"formula": "BaMgAs2", "space_group": "I4/mmm", "property": "electric field gradients and quadrupole couplings", "method": {"name": "r²SCAN+rVV10", "program": "dft", "known_error": "In our tests on 74 crystals, 83 quadrupole couplings of various elements lay typically 10% from the measured ones, and within 25% four times in five, though small ones can be far off."}, "notes": ["The gradients are for atoms at rest. Vzz is the tensor's principal value of largest size. A coupling is the size of eQVzz/h, for the isotope's tabulated quadrupole moment Q (Stone, IAEA, INDC(NDS)-0833, 2021). A site's number counts its element's sites in the structure's order."], "caution": "Some of these results are doubtful; see the notes after them.", "structure": {"cell": {"a": 4.23, "c": 23.799}, "sites": [["Ba", "4e", 0, 0, 0.1094], ["Mg", "4d", 0, 0.5, 0.25], ["As", "4c", 0, 0.5, 0], ["As", "4e", 0, 0, 0.317]], "relaxed_in": "r²SCAN+rVV10", "starting_structure": "a calculated one from the Open Quantum Materials Database"}, "values": {"sites": {"Ba": {"Vzz_1e21_V_per_m2": -2.74, "asymmetry": 0.0, "isotope": "137Ba", "quadrupole_coupling_size_MHz": 15.7, "highest_NQR_line_MHz": 7.83}, "Mg": {"Vzz_1e21_V_per_m2": 0.11, "asymmetry": 0.0, "isotope": "25Mg", "quadrupole_coupling_size_MHz": 0.546, "highest_NQR_line_MHz": 0.164}, "As1": {"Vzz_1e21_V_per_m2": -41.1, "asymmetry": 0.22, "Vzz_axis": "along c", "isotope": "75As", "quadrupole_coupling_size_MHz": 309, "highest_NQR_line_MHz": 156}, "As2": {"Vzz_1e21_V_per_m2": 2.65, "asymmetry": 0.0, "Vzz_axis": "along c", "isotope": "75As", "quadrupole_coupling_size_MHz": 20.0, "highest_NQR_line_MHz": 9.98}}}, "ground_state": {"method": "r²SCAN+rVV10", "program": "dft", "energy_above_hull_meV_per_atom": 90, "magnetic_order": "none"}, "notes_on_the_results": {"notes": ["By Löwdin's projections, As1's p orbital along the axis of Vzz holds 1.51 electrons, and the two across it 0.95 each on average; As2's p orbital along the axis of Vzz holds 1.54 electrons, and the two across it 1.55 each on average. These counts move charge from anions to cations, so they compare only between sites with like neighbours, and to about 0.03 electron. In our tests such counts followed large changes of a gradient, but not always those of about 10%.", "At Ba and Mg, a coarser mesh of k-points may change the gradient by up to a quarter, or by 0.04 × 10²¹ V/m² where it is small.", "The remaining notes are on the crystal's structure and ground state.", "Another structure of this formula, one from Alexandria in space group Fmm2, lies 46 meV per atom below the crystal."]}, "run_times": {"this_property": ["r²SCAN+rVV10 single point with electric field gradients, 2 runs (8 atoms): 11 s (1,125 k-points) and 19 s (2,048 k-points) on 16 vCPUs (Intel Xeon).", "r²SCAN+rVV10 single point (8 atoms, 576 k-points): 38 s on 4 vCPUs (Intel Xeon).", "Together these used 11 vCPU-minutes."]}}